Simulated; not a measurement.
{"formula": "Ca2Cu3ZnP4", "space_group": "P-4m2", "property": "electric field gradients and quadrupole couplings", "method": {"name": "r²SCAN", "program": "dft", "known_error": "In our tests on 74 crystals, 83 quadrupole couplings of various elements lay typically 10% from the measured ones, and within 25% four times in five, though small ones can be far off."}, "notes": ["The gradients are for atoms at rest. Vzz is the tensor's principal value of largest size. A coupling is the size of eQVzz/h, for the isotope's tabulated quadrupole moment Q (Stone, IAEA, INDC(NDS)-0833, 2021). A site's number counts its element's sites in the structure's order."], "caution": "Some of these results are doubtful; see the notes after them.", "structure": {"cell": {"a": 4.076, "c": 9.777}, "sites": [["Ca", "2g", 0, 0.5, 0.2608], ["Cu", "1a", 0, 0, 0], ["Cu", "2g", 0, 0.5, 0.6235], ["Zn", "1b", 0.5, 0.5, 0], ["P", "1c", 0.5, 0.5, 0.5], ["P", "1d", 0, 0, 0.5], ["P", "2g", 0, 0.5, 0.8588]], "relaxed_in": "r²SCAN", "starting_structure": "a calculated one from the Alexandria database"}, "values": {"sites": {"Ca": {"Vzz_1e21_V_per_m2": 0.77, "asymmetry": 0.38, "isotope": "43Ca", "quadrupole_coupling_size_MHz": 0.765, "highest_NQR_line_MHz": 0.161}, "Cu1": {"Vzz_1e21_V_per_m2": -1.17, "asymmetry": 0.0, "Vzz_axis": "along c", "isotope": "63Cu", "quadrupole_coupling_size_MHz": 6.21, "highest_NQR_line_MHz": 3.11}, "Cu2": {"Vzz_1e21_V_per_m2": -2.21, "asymmetry": 0.14, "Vzz_axis": "along c (towards a neighbouring P)", "isotope": "63Cu", "quadrupole_coupling_size_MHz": 11.8, "highest_NQR_line_MHz": 5.9}, "Zn": {"Vzz_1e21_V_per_m2": -0.59, "asymmetry": 0.0, "isotope": "67Zn", "quadrupole_coupling_size_MHz": 1.74, "highest_NQR_line_MHz": 0.523}, "P1": {"Vzz_1e21_V_per_m2": -7.71, "asymmetry": 0.0}, "P2": {"Vzz_1e21_V_per_m2": -7.91, "asymmetry": 0.0}, "P3": {"Vzz_1e21_V_per_m2": -1.33, "asymmetry": 0.48}}}, "ground_state": {"method": "r²SCAN", "program": "dft", "energy_above_hull_meV_per_atom": 81, "magnetic_order": "none"}, "notes_on_the_results": {"notes": ["By Löwdin's projections, Cu1's d orbitals hold 9.78 electrons, and dxy + dx²−y² − (dxz + dyz)/2 − dz² is 0.00, with z along the axis of Vzz; Cu2's d orbitals hold 9.68 electrons, and dxy + dx²−y² − (dxz + dyz)/2 − dz² is −0.01, with z along the axis of Vzz. These counts move charge from anions to cations, so they compare only between sites with like neighbours, and to about 0.03 electron. A positive imbalance makes Vzz more positive, but uneven p orbitals, which aren't counted, often outweigh it.", "At Ca, Zn, P1, P2 and P3, a coarser mesh of k-points may change the gradient by up to a quarter, or by 0.04 × 10²¹ V/m² where it is small."]}, "run_times": {"this_property": ["r²SCAN single point with electric field gradients (10 atoms, 2,352 k-points): 23 s on 16 vCPUs (AMD EPYC).", "r²SCAN single point with electric field gradients (10 atoms, 1,152 k-points): 69 s on 4 vCPUs (Intel Xeon).", "r²SCAN single point (10 atoms, 576 k-points): 44 s on 4 vCPUs (Intel Xeon).", "Together these used 14 vCPU-minutes."]}}